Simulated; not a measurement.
{"conductor": "RuAl (CsCl type)", "space_group": "Pm-3m (221)", "shape": "a free-standing (111) film with both faces ending in Al", "atoms_in_the_bare_cut's_repeat": "Al7Ru6", "cover_on_the_upper_face": "H", "nominal_thickness_nm_at_r²SCAN's_lattice": 1.12, "series": ["The (111) films of RuAl (CsCl type) with both faces ending in Al, with H on the upper face", "Covers on the 1.12 nm (111) film of RuAl (CsCl type) with both faces ending in Al"], "about": "The ballistic conductance counts the channels that are open along the current, with the atoms at rest. It's the most that this perfect periodic structure could pass, with ideal contacts, and isn't a resistivity: a real line conducts far less once it's longer than a mean free path, and roughness can scatter its surface's states most.", "method": "Plane-wave PAW DFT in VASP, in r²SCAN, PBEsol and RPBE, at 450 eV, with the datasets H, Al and Ru_pv, about 13 Å of vacuum and no dipole correction. The structure is r²SCAN's, and in PBEsol and RPBE it's scaled evenly to that method's own bulk volume, without being relaxed again. The self-consistent run, which gives the work function, has a Gaussian smearing of 0.06 eV, and k-points that span 60 Å or more. In its fixed potential we took the bands and their slopes at 919 k-points in r²SCAN, on a mesh that is 2 times as fine near the Fermi level. Our own script then continued each level linearly across its cell of that mesh, found the chemical potential at 300 K, and averaged the number of open channels over the electrons' energies. The bulk's values are calculated likewise, along the same direction. The nominal thickness is that of a layer that holds the conductor's atoms at the bulk's mean volume for an atom. The adsorption energy is over the bare film and half of a molecule of H2, at 0 K and with no zero-point energy, so a negative one binds. 1 fΩ m² is 10⁻¹⁵ Ω m², and one quantum is 77.5 µS.", "structure_found_by": "It's a flat cut through the crystal. It keeps r²SCAN's bulk lattice along its plane, in the shortest repeat. PBEsol relaxed all its atoms, both as cut and from a shaken start with no symmetry. The shaken one ended no lower, to within 6 meV, so r²SCAN then relaxed the other. Longer repeats and other packings weren't searched, so it needn't be the lowest form, and a real film might reconstruct or break up. One H atom in each repeat was then set on the upper face at 6 places in turn, and the whole film was shaken and relaxed in PBEsol. Those ended up to 1.33 eV apart, and r²SCAN relaxed the lowest, in any symmetry that it nearly had and that cost it no energy. Other coverages, other orders and starts beneath the face weren't tried. The cover has one atom in each repeat of the bare film, or 6.5 per nm². It's perfectly ordered, so it changes the bands but scatters nothing. Its atoms lie 4.2 Å apart, in rows that are 3.7 Å apart and run at 0° to [10-1] and 90° to [1-21]. r²SCAN's relaxation has 0.1 eV of smearing, and k-points that span 40 Å or more. With those it also tried a start with parallel moments and one with mixed signs. No moment of 0.1 μB stayed that lowers the cell by 3 meV, so the final runs start with no spin.", "tests": "Our sums gave free electrons' exact conductance within 1% in one, two and three dimensions, but they can miscount at a node or a small gap, usually upwards, unless the mesh there is very fine. Several metals' bulk conductances are within about 1% of those that a second code, our DFT code, gave by another method, and CoSi's and CuAl2's within 3%. A finer mesh moved most tested bulks' by at most about 1%. In seven films, of Cu, Ru, Mo, NiAl, MoP, CoSi and NbAs, a cutoff of 600 eV, 5 Å more vacuum, denser k-points or a finer mesh for the bands moved r²SCAN's conductance by at most 1.1%, its excess energy by 0.4% and its work function by 0.03 eV (0.7%). ", "lab_check": "The conductance hasn't been checked against measurements. The work functions missed our check, on 24 clean faces of ten elements, in films of 1.5 nm or more, against Derry, Kern and Worth's recommended values (as arXiv:1902.07811 quotes them). On average r²SCAN's were 0.28 eV (5.9%) off, PBEsol's 0.20 eV (4.2%) and RPBE's 0.41 eV (8.7%), mostly too low, where our mark was 5%. Their changes between faces were 38 to 43% off, against a mark of 35%, though about 89% had the right sign.", "results": {"r²SCAN": {"ballistic_conductance_along": {"[10-1]": {"in_quanta_of_2e2_over_h_per_nm_of_width": 11.2, "per_area_of_the_cross_section_per_fOhm_m2": 0.777, "the_bulk's_per_fOhm_m2": 1.36, "over_the_bulk's": 0.571, "over_the_bare_film's": 1.08, "quanta_with_the_chemical_potential_shifted_by_eV": {"-0.2": 13.2, "-0.1": 12.4, "+0.1": 10.3, "+0.2": 9.54}, "conductivity_over_the_bulk's_if_all_states_had_one_lifetime": 0.319}, "[1-21]": {"in_quanta_of_2e2_over_h_per_nm_of_width": 11.6, "per_area_of_the_cross_section_per_fOhm_m2": 0.805, "the_bulk's_per_fOhm_m2": 1.37, "over_the_bulk's": 0.588, "over_the_bare_film's": 1.15, "quanta_with_the_chemical_potential_shifted_by_eV": {"-0.2": 12.7, "-0.1": 12.4, "+0.1": 10.2, "+0.2": 9.5}, "conductivity_over_the_bulk's_if_all_states_had_one_lifetime": 0.31}}, "density_of_states_at_the_chemical_potential_per_eV_and_atom_of_the_conductor": 0.925, "the_bulk's_density_of_states": 0.773, "mean_of_the_two_faces'_work_functions_eV": 4.58, "adsorption_energy_eV_per_atom": -0.91}, "PBEsol": {"lengths_scaled_by": 0.9978, "ballistic_conductance_along": {"[10-1]": {"in_quanta_of_2e2_over_h_per_nm_of_width": 11.0, "per_area_of_the_cross_section_per_fOhm_m2": 0.766, "the_bulk's_per_fOhm_m2": 1.37, "over_the_bulk's": 0.559, "over_the_bare_film's": 1.06, "quanta_with_the_chemical_potential_shifted_by_eV": {"-0.2": 13.3, "-0.1": 12.5, "+0.1": 10.5, "+0.2": 9.42}, "conductivity_over_the_bulk's_if_all_states_had_one_lifetime": 0.31}, "[1-21]": {"in_quanta_of_2e2_over_h_per_nm_of_width": 11.3, "per_area_of_the_cross_section_per_fOhm_m2": 0.784, "the_bulk's_per_fOhm_m2": 1.37, "over_the_bulk's": 0.57, "over_the_bare_film's": 1.11, "quanta_with_the_chemical_potential_shifted_by_eV": {"-0.2": 12.8, "-0.1": 12.2, "+0.1": 10.4, "+0.2": 9.5}, "conductivity_over_the_bulk's_if_all_states_had_one_lifetime": 0.301}}, "density_of_states_at_the_chemical_potential_per_eV_and_atom_of_the_conductor": 0.963, "the_bulk's_density_of_states": 0.794, "mean_of_the_two_faces'_work_functions_eV": 4.57, "adsorption_energy_eV_per_atom": -1.0}, "RPBE": {"lengths_scaled_by": 1.0125, "ballistic_conductance_along": {"[10-1]": {"in_quanta_of_2e2_over_h_per_nm_of_width": 11.0, "per_area_of_the_cross_section_per_fOhm_m2": 0.751, "the_bulk's_per_fOhm_m2": 1.33, "over_the_bulk's": 0.566, "over_the_bare_film's": 1.07, "quanta_with_the_chemical_potential_shifted_by_eV": {"-0.2": 13.1, "-0.1": 12.4, "+0.1": 10.1, "+0.2": 9.24}, "conductivity_over_the_bulk's_if_all_states_had_one_lifetime": 0.316}, "[1-21]": {"in_quanta_of_2e2_over_h_per_nm_of_width": 11.2, "per_area_of_the_cross_section_per_fOhm_m2": 0.765, "the_bulk's_per_fOhm_m2": 1.33, "over_the_bulk's": 0.575, "over_the_bare_film's": 1.11, "quanta_with_the_chemical_potential_shifted_by_eV": {"-0.2": 12.6, "-0.1": 12.1, "+0.1": 10.1, "+0.2": 9.3}, "conductivity_over_the_bulk's_if_all_states_had_one_lifetime": 0.302}}, "density_of_states_at_the_chemical_potential_per_eV_and_atom_of_the_conductor": 1.03, "the_bulk's_density_of_states": 0.855, "mean_of_the_two_faces'_work_functions_eV": 4.44, "adsorption_energy_eV_per_atom": -0.7}}, "agreement_on_the_conductance_per_area": {"[10-1]": {"range_across_methods_as_percent_of_their_mean": 3, "it_is": "below the bulk's in every method"}, "[1-21]": {"range_across_methods_as_percent_of_their_mean": 5, "it_is": "below the bulk's in every method"}}, "inside_the_film": {"about": "In r²SCAN. The shares of the conductance along [10-1] weigh each state by its projections on the atoms' spheres, which favour d orbitals.", "layers": 13, "spacings_of_the_top_layers_in_the_bulk_and_here_A": [[0.861, 0.694], [0.861, 0.965], [0.861, 0.841]], "the_cover": {"atoms_per_nm2": 6.5, "height_over_the_conductor's_highest_atom_A": 0.87, "bonds_within_1.25_times_its_shortest_A": {"Ru": [1.68], "Al": [2.01]}, "percent_of_the_conductance": 0.2}, "percent_of_the_conductance_by_layer_from_the_top": [["Al", 1.4], ["Ru", 17.2], ["Al", 0.8], ["Ru", 15.6], ["Al", 0.3], ["Ru", 15.3], ["Al", 0.4], ["Ru", 15.2], ["Al", 0.4], ["Ru", 14.8], ["Al", 0.5], ["Ru", 16.3], ["Al", 1.7]]}, "structure_in_r²SCAN": {"repeat_A": [[4.2186, 0.0, 0.0], [2.1093, 3.6534, 0.0]], "currents'_directions": {"[10-1]": [1.0, 0.0, 0.0], "[1-21]": [0.0, -1.0, 0.0]}, "atoms_A": [["Al", 0.06, -0.029, 7.582], ["Ru", 2.169, 1.19, 8.247], ["Al", 4.278, 2.408, 9.16], ["Ru", 0.06, -0.027, 10.032], ["Al", 2.169, 1.19, 10.863], ["Ru", 4.278, 2.408, 11.71], ["Al", 0.06, -0.026, 12.606], ["Ru", 2.169, 1.194, 13.452], ["Al", 4.278, 2.408, 14.299], ["Ru", 0.06, -0.029, 15.18], ["Al", 2.169, 1.202, 16.021], ["Ru", 4.278, 2.425, 16.986], ["Al", 0.06, 0.004, 17.679], ["H", 0.06, 1.815, 18.554]]}, "run_times": ["r²SCAN relaxation of a bulk crystal, in VASP, 3 runs (1 to 2 atoms): 12 to 28 s each on 16 vCPUs (AMD EPYC).", "r²SCAN bands of a bulk crystal, in VASP (2 atoms): 431 s on 16 vCPUs (Intel Xeon).", "PBEsol relaxation of a bulk crystal, in VASP, 4 runs (1 to 2 atoms): 6 to 12 s each on 16 vCPUs (AMD EPYC, Intel Xeon).", "PBEsol bands of a bulk crystal, in VASP (2 atoms): 132 s on 16 vCPUs (Intel Xeon).", "RPBE relaxation of a bulk crystal, in VASP, 4 runs (1 to 2 atoms): 6 to 16 s each on 16 vCPUs (AMD EPYC).", "RPBE bands of a bulk crystal, in VASP (2 atoms): 176 s on 16 vCPUs (Intel Xeon).", "PBEsol relaxation of a film, in VASP, 9 runs (13 to 14 atoms): 92 to 2,351 s each on 16 vCPUs (AMD EPYC, Intel Xeon).", "r²SCAN relaxation of a film, in VASP, 2 runs (13 to 14 atoms): 312 to 838 s each on 16 vCPUs (AMD EPYC).", "r²SCAN single point of a film, in VASP, 5 runs (13 to 14 atoms): 347 to 1,044 s each on 16 vCPUs (AMD EPYC, Intel Xeon).", "r²SCAN bands of a film, in VASP, 2 runs (13 to 14 atoms): 5,372 to 7,716 s each on 16 vCPUs (Intel Xeon).", "r²SCAN single point of a bulk crystal, in VASP, 2 runs (1 to 2 atoms): 20 to 91 s each on 16 vCPUs (AMD EPYC).", "PBEsol bands of a film, in VASP, 2 runs (13 to 14 atoms): 1,434 to 2,670 s each on 16 vCPUs (AMD EPYC).", "PBEsol single point of a bulk crystal, in VASP, 2 runs (1 to 2 atoms): 5 to 25 s each on 16 vCPUs (AMD EPYC, Intel Xeon).", "RPBE bands of a film, in VASP, 2 runs (13 to 14 atoms): 1,732 to 3,561 s each on 16 vCPUs (AMD EPYC, Intel Xeon).", "RPBE single point of a bulk crystal, in VASP, 2 runs (1 to 2 atoms): 37 to 47 s each on 16 vCPUs (AMD EPYC).", "PBEsol relaxation of a film, in VASP, which ended unfinished, 2 runs (14 atoms): 1,439 to 2,539 s each on 16 vCPUs (AMD EPYC, Intel Xeon).", "r²SCAN relaxation of a molecule, in VASP, 2 runs (2 atoms): 26 to 31 s each on 16 vCPUs (AMD EPYC).", "r²SCAN single point of a molecule, in VASP (2 atoms): 12 s on 16 vCPUs (AMD EPYC).", "PBEsol single point of a film, in VASP (13 atoms): 122 s on 16 vCPUs (Intel Xeon).", "PBEsol relaxation of a molecule, in VASP, 2 runs (2 atoms): 6 to 11 s each on 16 vCPUs (AMD EPYC, Intel Xeon).", "PBEsol single point of a molecule, in VASP (2 atoms): 7 s on 16 vCPUs (AMD EPYC).", "RPBE single point of a film, in VASP (13 atoms): 140 s on 16 vCPUs (AMD EPYC).", "RPBE relaxation of a molecule, in VASP, 2 runs (2 atoms): 6 to 25 s each on 16 vCPUs (AMD EPYC).", "RPBE single point of a molecule, in VASP (2 atoms): 8 s on 16 vCPUs (AMD EPYC)."]}